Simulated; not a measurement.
{"formula": "Li2Mg2PdCuSn2", "space_group": "P-4m2", "property": "relaxed structure and formation energy", "method": {"name": "r²SCAN", "program": "dft", "known_error": "On alloys and other crystals with few anions or none in our tests, it missed measured formation enthalpies by 0.05 eV per atom and volumes by 1.5% on average. Its competing phases and elements may have used any of our builds. Put on one zero, their energies agreed within 0.13 meV per atom in nine of ten, but about one magnetic run in fifty ended in another state."}, "notes": ["A learned potential took the relaxation's first steps, and DFT finished it. No distortion of lower symmetry was looked for, except any that an order of spins or orbitals brings, so the crystal may be unstable against one.", "The values with spin–orbit coupling rest on a further run, with no atom moved. All the others leave it out.", "The hull is built from a list of measured and predicted phases of these elements, in the same method. Most of those were relaxed by a learned potential and then loosely by DFT, which in a few left the potential's cell as it was.", "In our tests the cohesive energies of 22 transition metals missed by 0.4 eV per atom on average, and a compound carries its elements' errors in proportion.", "The states at the Fermi level are averaged over about 0.1 eV.", "A label such as Li1 counts that element's sites, in the structure's order.", "Our list of phases has no other structure of this formula, so none was compared.", "r²SCAN puts grey tin, the reference for Sn, about 0.1 eV per atom too far below white tin, the metal (against the real difference in Mehl et al., arXiv:2010.07168). So a metal's formation energy can be about 0.1 eV too high for each Sn atom, as our fit to measured intermetallics also finds, with a wide scatter. That changes its energy above the hull only where elemental Sn is a competing phase."], "structure": {"cell": {"a": 4.549, "c": 6.417}, "sites": [["Li", "1a", 0, 0, 0], ["Li", "1c", 0.5, 0.5, 0.5], ["Mg", "2g", 0, 0.5, 0.2465], ["Pd", "1b", 0.5, 0.5, 0], ["Cu", "1d", 0, 0, 0.5], ["Sn", "2g", 0, 0.5, 0.7441]], "relaxed_in": "r²SCAN", "before_relaxation": {"source": "a calculated one from the Open Quantum Materials Database", "space_group": "P-4m2", "cell": {"a": 4.569, "c": 6.437}, "sites": [["Li", "1a", 0, 0, 0], ["Li", "1c", 0.5, 0.5, 0.5], ["Mg", "2g", 0, 0.5, 0.2478], ["Pd", "1b", 0.5, 0.5, 0], ["Cu", "1d", 0, 0, 0.5], ["Sn", "2g", 0, 0.5, 0.7449]]}}, "values": {"formation_energy_eV_per_atom": -0.431, "energy_above_hull_meV_per_atom": 6, "cohesive_energy_eV_per_atom": 3.07, "band_gap_eV": 0.0, "states_at_fermi_level_per_eV_per_atom": 0.2, "unenhanced_sommerfeld_coefficient_mJ_per_K2_per_mol_of_atoms": 0.46, "density_g_per_cm3": 5.88, "volume_Å3_per_atom": 16.6, "magnetic_order": "none", "formation_energy_with_spin_orbit_eV_per_atom": -0.431, "band_gap_with_spin_orbit_eV": 0.0, "states_at_fermi_level_with_spin_orbit_per_eV_per_atom": 0.19, "dimensions_of_bonding": 3, "is_polar": false, "nearest_neighbours_Å": {"Cu–Sn": 2.76, "Li–Sn": 2.76, "Li–Mg": 2.77, "Mg–Pd": 2.77}, "neighbours": {"Li1": "4 Mg at 2.77 Å, 4 Sn at 2.81 Å, 2 Cu at 3.21 Å and 4 Pd at 3.22 Å", "Li2": "4 Sn at 2.76 Å, 4 Mg at 2.80 Å, 2 Pd at 3.21 Å and 4 Cu at 3.22 Å", "Mg": "4 Li (2 at 2.77 and 2 at 2.80 Å), 2 Pd at 2.77 Å, 2 Cu at 2.80 Å and 6 Sn (1 at 3.19 and 5 at 3.22 Å)", "Pd": "4 Mg at 2.77 Å, 4 Sn at 2.81 Å and 6 Li (2 at 3.21 and 4 at 3.22 Å)", "Cu": "4 Sn at 2.76 Å, 4 Mg at 2.80 Å and 6 Li (2 at 3.21 and 4 at 3.22 Å)", "Sn": "4 Li (2 at 2.76 and 2 at 2.81 Å), 2 Cu at 2.76 Å, 2 Pd at 2.81 Å and 6 Mg (1 at 3.19 and 5 at 3.22 Å)"}, "lowest_mixture_of_other_formulas": [{"formula": "LiMgPdSn", "space_group": "F-43m", "share_of_atoms": 0.5, "formation_energy_eV_per_atom": -0.596, "structure_is_from": "the Materials Project"}, {"formula": "Li9Mg3Sn4", "space_group": "P-42m", "share_of_atoms": 0.222, "formation_energy_eV_per_atom": -0.419, "structure_is_from": "our own calculations"}, {"formula": "MgCuSn", "space_group": "F-43m", "share_of_atoms": 0.181, "formation_energy_eV_per_atom": -0.189, "structure_is_from": "the Materials Project"}, {"formula": "MgCu4Sn", "space_group": "F-43m", "share_of_atoms": 0.056, "formation_energy_eV_per_atom": -0.118, "structure_is_from": "the Materials Project"}, {"formula": "MgCu2", "space_group": "Fd-3m", "share_of_atoms": 0.042, "formation_energy_eV_per_atom": -0.126, "structure_is_from": "the Materials Project"}], "energy_above_that_mixture_meV_per_atom": 6}, "notes_on_the_results": {"notes": ["The formation energy is relative to bcc Li, hcp Mg, fcc Pd (ferromagnetic in r²SCAN, unlike the real metal; the moments lower that metal by about 10 meV per Pd atom), fcc Cu and grey Sn.", "No moments survive from a start with parallel spins."]}, "run_times": {"relaxation_and_ground_state": ["The learned potential PET-MAD, first guess at the structure, which DFT may not use (8 atoms): 11 s on 4 vCPUs (AMD EPYC).", "r²SCAN single point, 4 runs (8 atoms): from 10 s (256 k-points, light settings) to 16 s (640 k-points) on 4 vCPUs, summing to 51 s.", "r²SCAN relaxation (8 atoms, 256 k-points, 3 steps): 16 s on 4 vCPUs (Intel Xeon).", "r²SCAN single point with band energies (8 atoms, 360 k-points, bands at 160 k-points): 42 s on 4 vCPUs (AMD EPYC).", "r²SCAN single point with density of states (8 atoms, 245 k-points, 1,960-point k-mesh for the density of states): 14 s on 4 vCPUs (Intel Xeon).", "r²SCAN+SOC single point with density of states (8 atoms, 245 k-points, 1,960-point k-mesh for the density of states): 37 s on 16 vCPUs (Intel Xeon).", "Together these used 19 vCPU-minutes."]}}